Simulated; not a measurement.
{"formula": "Sc2GeS4", "space_group": "Pnma", "property": "surface energy and band edges", "of": {"face": "(1 0 2)", "termination": "Ge, with 2 S at 0.14 Å beneath it as cut"}, "method": {"name": "r²SCAN on a slab, with HSE06 for the band edges that are marked so", "program": "dft", "known_error": "In our tests on ten faces, ionisation energies were on average 0.4 eV off in HSE06 and 0.8 in r²SCAN, and up to 1.1 and 1.7 too low (MgO), and seven faces' affinities 0.3 and 0.4 eV off on average, and up to 0.9 and 1.2; the surface energy is untested."}, "notes": ["The band edges are the crystal's own, and leave out the face's states in the gap.", "The cut breaks 5.9 Sc–S (2.52 to 2.61 Å) and 3.9 Ge–S (2.63 Å) bonds per nm², for the two new faces together.", "The slab is bare and stoichiometric. A learned potential (PET-OMat) chose its cut and starting positions, from which r²SCAN relaxed it, with its middle held. A reconstruction may have been missed.", "The remaining notes are on the crystal's structure and ground state.", "The gap in r²SCAN is typically 20 to 30% too narrow, by our tests."], "structure": {"cell": {"a": 11.869, "b": 3.719, "c": 13.451}, "sites": [["Sc", "4c", 0.0797, 0.25, 0.1195], ["Sc", "4c", 0.0823, 0.25, 0.5863], ["Ge", "4c", 0.3055, 0.25, 0.329], ["S", "4c", 0.0827, 0.25, 0.9255], ["S", "4c", 0.2884, 0.25, 0.6644], ["S", "4c", 0.3784, 0.25, 0.9667], ["S", "4c", 0.4631, 0.25, 0.2204]], "relaxed_in": "r²SCAN", "starting_structure": "a calculated one from the Alexandria database", "slab": {"atoms": 84, "thickness_A": 17.6, "surface_cell": {"a": 3.72, "b": 27.28, "gamma": 90.0}}}, "values": {"surface_energy_J_per_m2": 0.52, "ionisation_energy_eV": 6.0, "electron_affinity_eV": 4.63, "ionisation_energy_hse06_eV": 6.24, "electron_affinity_hse06_eV": 4.36, "gap_at_face_eV": 0.85, "empty_surface_states_below_conduction_bottom_eV": 0.52, "tensile_surface_stress_averaged_over_directions_N_per_m": 0.4, "outer_atoms_move_out_from_slab_middle_A": {"Ge": -0.61}}, "ground_state": {"method": "r²SCAN", "program": "dft", "energy_above_hull_meV_per_atom": 78, "magnetic_order": "none"}, "run_times": {"this_property": ["The learned potential PET-OMat, first guess at the structure, which DFT may not use (28 atoms): 17 s on 4 vCPUs (Intel Xeon).", "The learned potential PET-OMat, screening and relaxations of candidate slabs, 5 runs: from 85 s (at most 128 atoms, 1 face) to 9.2 min (at most 128 atoms, 12 faces) on 16 vCPUs, summing to 20 min.", "r²SCAN relaxation in a fixed cell, 8 runs (cell with vacuum): from 20 s (28 atoms, 10 k-points, 6 steps) to 82 s (84 atoms, 6 k-points, 8 steps) on 16 vCPUs (Intel Xeon), summing to 6.1 min.", "r²SCAN single point, 9 runs (28 atoms): from 22 s (4 k-points, cell with vacuum) to 50 s (12 k-points, cell with vacuum) on 4 vCPUs (Intel Xeon), summing to 5.5 min.", "r²SCAN single point, 12 runs: from 16 s (56 atoms, 5 k-points, cell with vacuum) to 7.6 min (84 atoms, 60 k-points, cell with vacuum) on 16 vCPUs (Intel Xeon), summing to 24 min.", "r²SCAN single point with band energies, 4 runs (cell with vacuum): from 67 s (56 atoms, 12 k-points, bands at 21 k-points) to 3.6 min (84 atoms, 16 k-points, bands at 15 k-points) on 16 vCPUs (Intel Xeon), summing to 8.2 min.", "r²SCAN single point with band energies, 2 runs (28 atoms, bands at 1 k-point): 16 s (12 k-points) and 28 s (24 k-points) on 4 vCPUs (Intel Xeon).", "HSE06 single point with band energies (28 atoms, 24 k-points, bands at 1 k-point): 39 s on 32 vCPUs (Intel Xeon).", "HSE06 single point, 4 runs (cell with vacuum): from 51 s (28 atoms, 4 k-points) to 2.9 min (56 atoms, 5 k-points) on 16 vCPUs (Intel Xeon), summing to 6.7 min.", "Together these used 18 vCPU-hours.", "These runs were for 6 cuts of its faces together."]}}